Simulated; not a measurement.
{"formula": "Ni", "space_group": "R-3m", "property": "magnetic moments under pressure", "method": {"name": "r²SCAN, from cells of slightly less and more volume with the shape and atoms relaxed, at 0 K", "program": "dft", "known_error": "In our tests of r²SCAN on three strongly magnetic metals, the net moment's fall with pressure was within 12% of the measured one in two of them, but three times too small in YFe₂, and in 29 crystals whose d ln m/d ln V was 1 or more, another meta-GGA found no magnetic order in half, and typically differed by a factor of two in the rest."}, "notes": ["The remaining notes are on the crystal's structure and ground state.", "r²SCAN can give a metal moments that are too large, or that the real one lacks, and can choose the wrong order."], "caution": "The crystal's structure or ground state is in some doubt; see the notes after the results.", "structure": {"cell": {"a": 2.458, "c": 18.169}, "sites": [["Ni", "3a", 0, 0, 0], ["Ni", "6c", 0, 0, 0.2226]], "relaxed_in": "r²SCAN", "starting_structure": "a calculated one from the Alexandria database"}, "values": {"log_moment_slope_with_log_volume": 0.69, "hydrostatic_bulk_modulus_GPa": 212}, "measured": ["Measured on Ni (Fm-3m): bulk modulus 176 GPa (polycrystal, annealed, commercial purity).", "Measured on Ni (fcc, Fm-3m): bulk modulus 176 GPa (commercial purity)."], "ground_state": {"method": "r²SCAN", "program": "dft", "energy_above_hull_meV_per_atom": 20, "magnetic_order": "ferromagnetic"}, "notes_on_the_results": {"notes": ["With 2% less and more volume (steps of 0.02 in ln V), and the shape and atoms relaxed, in the same magnetic order, the pressure changes by +4.46 and −4.03 GPa, which is a bulk modulus of 212 GPa. Each 1% of volume changes a by 0.33% and c by 0.34%.", "The integral of the spin density's size, which is 0.90 μB per atom, changes by −1.35% when squeezed and by +1.43% when stretched, so d ln m/d ln V is 0.69. The net moment changes by −0.008 and +0.008 μB per formula unit.", "The remaining notes are on the crystal's structure and ground state.", "Another structure of this formula, a measured one (COD 9013024) in space group Fm-3m, lies 20 meV per atom below the crystal."]}, "run_times": {"this_property": ["r²SCAN relaxation in a fixed cell, 5 runs (3 atoms, 8,192 k-points, spin-polarised, 1 step): 14 to 21 s each on 16 vCPUs (AMD EPYC), summing to 86 s."]}}